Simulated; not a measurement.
{"formula": "LiOsO2F2", "space_group": "P2_1/c", "property": "Mössbauer parameters", "of": {"nucleus": "189Os"}, "method": {"name": "r²SCAN", "program": "dft", "known_error": "These runs use the DFT code's usual PAW data, as the ground state did."}, "notes": ["The parameters are for atoms at rest. Velocities are for the γ ray of 36.2 keV. The coupling is eQVzz, for the ground level's tabulated quadrupole moment Q of +860 mb (Stone, IAEA, INDC(NDS)-0833, 2021).", "The hyperfine field rests on the calculated magnetic order, leaves out its orbital and dipolar parts, which can be as large, and isn't given as a value. It has hardly been tested at this nucleus, and may be several times off.", "The isomer shift is against a source of ¹⁸⁹Ir, from the density at the nucleus by a straight line that is fitted to the measured shifts of 5 sites. So few sites, none of them in an alloy, make the known error itself unsure, and three of them are complex ions, which we calculated in salts of our own choice. We haven't compared this nucleus's calculated couplings with measured ones.", "Spin–orbit coupling is left out, which can move the gradients at and beside Os. In our tests it moved some heavy elements' by next to nothing, and Bi's in Bi₂Se₃ by over half.", "The gradients are those of the magnetic state, whose order, uneven filling of the orbitals or slight distortion can give a site a gradient or an asymmetry that the structure's symmetry forbids.", "The gradient at Os depends on how its open d shell is filled, which spin–orbit coupling, left out here, can change. In our tests on four salts of Fe with nearly degenerate d orbitals, the splittings were mostly 1.6 to 3 times too large.", "The remaining notes are on the crystal's structure and ground state.", "With spin–orbit coupling a gap in r²SCAN is usually too narrow, so it needn't be nearer the real one than the gap without.", "The magnetic orders were compared without spin–orbit coupling, which is strong on Os, and can change which is lowest.", "r²SCAN can choose the wrong magnetic order, or give one to a crystal that really has none."], "caution": "The crystal's structure or ground state is in some doubt; see the notes after the results.", "values": {"sites": {"Os": {"isomer_shift_mm_per_s": 0.11, "quadrupole_coupling_mm_per_s": -15.34, "Vzz_1e21_V_per_m2": -21.5, "asymmetry": 0.14, "Vzz_axis": "towards a neighbouring O", "contact_hyperfine_field_T": null}}}, "structure": {"cell": {"a": 7.455, "b": 4.978, "c": 7.079, "beta": 101.98}, "sites": [["Li", "4e", 0.1448, 0.2321, 0.3478], ["Os", "4e", 0.3346, 0.7401, 0.1975], ["O", "4e", 0.3134, 0.6092, 0.939], ["O", "4e", 0.448, 0.0737, 0.8072], ["F", "4e", 0.0925, 0.5642, 0.1934], ["F", "4e", 0.1931, 0.0646, 0.0905]], "relaxed_in": "r²SCAN", "starting_structure": "a guess, made by putting other elements into another crystal's structure, and relaxing or resizing it with learned potentials"}, "ground_state": {"method": "r²SCAN", "program": "dft", "energy_above_hull_meV_per_atom": 9, "magnetic_order": "antiferromagnetic"}, "notes_on_the_results": {"notes": ["At Os the calculation gives a contact hyperfine field of size 105.5 T.", "By Löwdin's projections in the DFT code, Os's d orbitals hold 5.69 electrons, and dxy + dx²−y² − (dxz + dyz)/2 − dz² is −0.05, with z along the axis of Vzz. These counts move charge from anions to cations, so they compare only between sites with like neighbours, and to about 0.03 electron. A positive imbalance makes Vzz more positive, but uneven p orbitals, which aren't counted, often outweigh it.", "The remaining notes are on the crystal's structure and ground state.", "The crystal lies 9 meV per atom above another structure of this formula, one from our own calculations in space group I4_1md.", "The ground state's band edges weren't searched for again with spin–orbit coupling, so its gap with that may be too wide.", "Without a U, the gap in r²SCAN of a compound with moments on an open d shell can be several times too narrow."]}, "run_times": {"this_property": ["r²SCAN single point with electric field gradients (48 atoms, 80 k-points, spin-polarised): 66 s on 16 vCPUs (Intel Xeon).", "r²SCAN single point (48 atoms, 80 k-points, spin-polarised): 2.7 min on 16 vCPUs (Intel Xeon).", "Together these used 61 vCPU-minutes."]}}